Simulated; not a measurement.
{"property": "binding of a point defect to a dislocation", "host": "C", "host_structure": "diamond-cubic", "dislocation": "Frank partial of interstitial type", "burgers_vector": "1/3⟨111⟩, 2.06 Å long", "line": "⟨110⟩", "fault_plane": "{111}", "form": "5/7 ring, with every atom fourfold (rings as seen along the line)", "defect": "interstitial N", "series": ["Interstitials at the Frank partial of interstitial type in diamond, by defect", "Interstitial N at the dislocations of diamond, by dislocation", "Interstitial N at the Frank partial of interstitial type in diamond-cubic elements, by host"], "definition": "The defect's energy in the perfect crystal less that at its best place found at the core, each over the same cell without it, so that a positive value means attraction. The defect is defined by the atoms added and removed, and may take any shape. The main value has the Fermi level at the middle of each method's own gap, and on each side the charge that HSE06 makes stable there, among those found. The cores' own bands keep their filling.", "cell": "A periodic cell of 624 atoms, 10.1 Å long along the line, has two straight dislocations of opposite sign, joined by a ribbon of extrinsic stacking fault. Each lies 13 Å from the nearest other, and the cell was strained to cancel its mean stress, except along the line. One dislocation takes the defect.", "method": "Plane-wave PAW DFT in our DFT code, at 0 K, with no vibrations or spin–orbit coupling. Every run has a cutoff of 330 eV (the middle of its fade, and below the program's default for many elements) and Gaussian smearing of 0.01 eV. r²SCAN relaxed the structures, at its own lattice. The values in HSE06 and a dielectric-dependent r²SCAN hybrid (17.3% exact exchange, which is 1/ε∞ in r²SCAN) are single points on those. Each supercell's energy follows our DFT code's search for lower electronic states, magnetic ones included. The reference is a perfect supercell of 576 atoms with the same length along the line. Forces are under 0.02 eV/Å, at the k-point (¼, ¼, ¼). Charged cells have Kumagai and Oba's correction, with r²SCAN's static permittivity (a mean of 5.8), and the two cells are aligned by the potential at the atoms farthest from the cores. A charge counts only where our own test finds its carriers bound to the defect, and not spread through the cell or along a core. A carrier that only a hybrid's own relaxation would trap is missed.", "search": "At the core the learned potential PET-MAD made 96 relaxations, from unlike hollows and other places and from random leaps. At each charge of the main search another learned potential relaxed 76 starts. In 136 more in all, the interstitial had changed places with a near atom. DFT relaxed 13 structures: the lowest of those, and at other charges its own lowest. The perfect crystal was searched likewise, with 3 in DFT.", "known_errors": "This kind of calculation missed its small check against measurements. In Si, r²SCAN binds neutral O 44% and neutral B 90% more strongly than measured, and neutral Au 53% more weakly, though measurements average over sites. A weaker check of sites, mostly against images of nitride alloys, passed with 9 of 10: in eight cases in GaN, AlN and diamond (four from one experiment) r²SCAN puts the solute on the observed side of the core, as its size alone would, and in GaN it picks the dislocation that gathers more Al, but not the one that gathers more Mg. Binding energies in other hosts, and the charge levels, are unchecked. In 15 repeats, a cell with 1.8 times the atoms changed r²SCAN's binding by 0.025 eV (3%) on average, and by up to 0.08 eV (20%) for a charged dopant in GaAs. In 5, a longer line changed it by 0.016 eV (1%) on average. In 29 random cases, two searches from different seeds, one twice as wide and neither with exchanges of atoms, gave main values within 0.05 eV in 25. For a vacancy and an interstitial in SiC they differed by 0.6 and 0.7 eV (19 and 66%). In 6 cases the energy at some charge differed by over 0.1 eV, so the other charges and the levels are less sure. On 67 bindings in 14 semiconductors, r²SCAN in VASP differed by 0.024 eV (2%) on average, and at most by 0.18 eV (43%), for Cu in InP. That leaves out five in which VASP ended in another spin state, and those in which it gave no value. In 58 tests of r²SCAN, PBEsol and RPBE on small cells, these settings gave forces within 0.5% of those at 600 eV with the default cores.", "charge": {"at_the_core": 0, "in_the_perfect_crystal": 0}, "binding_energy_eV": {"r²SCAN": 6.62, "HSE06": 6.56, "dielectric-dependent r²SCAN hybrid": 6.68}, "agreement": "All find attraction. They span 0.12 eV, or 2% of their mean size.", "by_charge": {"+1": {"r²SCAN at the core": "3 C at 1.36–1.51 Å, 0.0 μB", "r²SCAN in the perfect crystal": "3 C at 1.26–1.40 Å, 0.0 μB", "binding_eV": {"r²SCAN": 6.65, "HSE06": 6.55}}, "0": {"r²SCAN at the core": "3 C at 1.37–1.51 Å, 1.0 μB", "r²SCAN in the perfect crystal": "3 C at 1.27–1.38 Å, 1.0 μB", "binding_eV": {"r²SCAN": 6.62, "HSE06": 6.56}}, "−1": {"r²SCAN at the core": "3 C at 1.37–1.52 Å, 0.0 μB", "r²SCAN in the perfect crystal": "3 C at 1.27–1.38 Å, 0.0 μB", "binding_eV": {"r²SCAN": 7.62, "HSE06": 7.52}}}, "charge_levels": {"about": "Transitions between the charges that count, in eV above the perfect crystal's valence edge, so with no shallow, hydrogen-like ones. HSE06 has only the charges that r²SCAN makes stable, or nearly so, in or near its gap, at the core or in the crystal. The core's are given only within the window in which the clean core stays neutral, as judged by the clean array's bands and by opening a bond to trap two carriers. Here it's narrowed by a deeper trap, which separate runs found by relaxing a guest's charged form without the guest.", "r²SCAN": {"crystal's_gap": 4.38, "in_the_perfect_crystal": {"+1/0": 0.21, "0/−1": 3.47}, "window": [0.14, 3.3], "at_the_core": {"+1/0": 0.24, "0/−1": 2.47}, "binding_eV_with_the_Fermi_level_at_the_window's_ends": [6.65, 7.45]}, "HSE06": {"crystal's_gap": 5.29, "in_the_perfect_crystal": {"+1/0": 0.69, "0/−1": 4.01}, "window": [0.15, 3.95], "at_the_core": {"+1/0": 0.68, "0/−1": 3.05}, "binding_eV_with_the_Fermi_level_at_the_window's_ends": [6.55, 7.46]}}, "by_place": {"about": "r²SCAN's binding at each unlike place that it relaxed, with the charge −1 there and in the perfect crystal.", "columns": ["x from the core's middle (Å)", "y", "the clean site's volume (% over the crystal's)", "nearest atoms", "binding (eV)"], "rows": [[-1.8, 0.3, 10.1, "3 C at 1.37–1.52 Å", 7.62], [-0.6, -0.5, 9.2, "3 C at 1.34–1.37 Å", 7.43], [-1.2, 0.7, 8.7, "2 C at 1.29–1.31 Å", 7.17], [-0.9, -1.4, 8.2, "3 C at 1.30–1.39 Å", 5.84], [0.0, 0.0, 5.3, "3 C at 1.36–1.43 Å", 5.29]]}, "structures_in_r²SCAN": {"about": "Of the main states. Atoms are given in Å from the guest, with z along the line, and at the core y normal to {111}. The crystal's nearest neighbours are 1.54 Å apart. An interstitial's clean site is the six nearest atoms of the clean cell. A Löwdin charge depends on its basis, and suits only a comparison of the two places.", "clean_core": {"period_ang": 2.52, "in_5.03_ang_of_line": {"rings_of_3_4_5_or_7_atoms": {"5": 4, "7": 6}, "atoms_without_their_four_usual_neighbours": {}}, "shortest_and_longest_bonds_ang": {"C–C": [1.44, 1.8]}, "least_and_greatest_bond_angle_deg": [94, 130]}, "at_the_core": {"ang_from_the_core's_middle": 1.9, "side": "away from the extra half-plane (stretched)", "clean_site's_Voronoi_volume_percent_over_the_crystal's": 10.1, "electron's_potential_energy_at_the_clean_site_over_the_far_atoms'_eV": -0.28, "nearest_atoms": "3 C at 1.37–1.51 Å", "host_atoms_that_moved_over_0.3_bonds": 2, "Lowdin_charge_e": -0.25, "moment_added_to_the_cell_muB": 1.0, "guest's_Hirshfeld_moment_muB": 0.01, "atoms": ["N 0.00 0.00 0.00", "C 1.05 -0.87 0.08", "C 0.20 1.42 -0.05", "C -1.27 -0.83 0.01", "C 0.83 -1.55 -1.21", "C -0.48 1.84 1.23", "C -0.48 1.85 -1.33", "C 1.16 -1.31 1.57", "C -1.97 -0.41 1.28", "C -2.02 -0.42 -1.26", "C 0.17 -0.75 -2.32", "C 2.41 -0.47 -0.19", "C -1.96 1.20 1.25", "C -1.97 1.19 -1.30", "C 0.28 -0.56 2.61", "C 1.75 2.11 -0.11"]}, "in_the_perfect_crystal": {"nearest_atoms": "3 C at 1.27–1.38 Å", "host_atoms_that_moved_over_0.3_bonds": 1, "Lowdin_charge_e": -0.24, "moment_added_to_the_cell_muB": 1.0, "guest's_Hirshfeld_moment_muB": 0.06, "relaxation_volume_from_the_cell's_pressure_ang3": 10.1, "atoms": ["N 0.00 0.00 0.00", "C -1.04 0.73 0.00", "C 0.39 -0.27 -1.30", "C 0.39 -0.27 1.30", "C 0.26 -1.76 -1.30", "C 0.26 -1.76 1.30", "C 1.75 0.34 -1.30", "C 1.75 0.34 1.30", "C -0.68 2.10 0.00", "C -2.21 -0.06 0.00", "C 0.97 -2.25 0.00", "C 2.44 -0.16 0.00", "C -0.52 0.37 -2.46", "C -0.52 0.37 2.46", "C 0.87 2.41 0.00", "C -1.98 -1.62 0.00"]}}, "run_times": ["r²SCAN relaxation of the host alone in the dipole's cell, with a search for lower electronic states, in our DFT code (624 atoms): 456 s on 8 vCPUs (AMD EPYC).", "a search of a defect's sites and shapes, with the learned potential PET-MAD, 2 runs (576 to 624 atoms): 693 to 1,629 s each on 16 vCPUs (AMD EPYC).", "r²SCAN relaxation of the defect in the dipole's cell, with a search for lower electronic states, in our DFT code, 13 runs (625 atoms): 16 to 53 s each on one H100.", "relaxations with a learned potential, and not DFT, 16 runs (577 to 625 atoms): 8 to 38 s each on one shared H100.", "r²SCAN relaxation of the host after the guest has left, in the dipole's cell, with a search for lower electronic states, in our DFT code, 6 runs (624 atoms): 15 to 17 s each on one H100.", "HSE06 single point of the defect in the dipole's cell, with a search for lower electronic states, in our DFT code, 3 runs (625 atoms): 26 to 39 s each on one H100.", "HSE06 single point of the host alone in the dipole's cell, with a search for lower electronic states, in our DFT code (624 atoms): 30 s on one H200.", "r²SCAN relaxation of carriers that the clean core traps, in the dipole's cell, with a search for lower electronic states, in our DFT code, 2 runs (624 atoms): 412 to 2,054 s each on 8 vCPUs (AMD EPYC).", "dielectric-dependent r²SCAN hybrid single point of the defect in the dipole's cell, with a search for lower electronic states, in our DFT code (625 atoms): 34 s on one H100.", "dielectric-dependent r²SCAN hybrid single point of the host alone in the dipole's cell, with a search for lower electronic states, in our DFT code (624 atoms): 30 s on one H200.", "r²SCAN relaxation of the host alone in the perfect supercell, with a search for lower electronic states, in our DFT code (576 atoms): 261 s on 8 vCPUs (AMD EPYC).", "r²SCAN relaxation of the defect in the perfect supercell, with a search for lower electronic states, in our DFT code, 3 runs (577 atoms): 14 to 19 s each on one H100.", "HSE06 single point of the defect in the perfect supercell, with a search for lower electronic states, in our DFT code, 3 runs (577 atoms): 22 to 24 s each on one H100.", "HSE06 single point of the host alone in the perfect supercell, with a search for lower electronic states, in our DFT code (576 atoms): 25 s on one H200.", "dielectric-dependent r²SCAN hybrid single point of the defect in the perfect supercell, with a search for lower electronic states, in our DFT code (577 atoms): 26 s on one H100.", "dielectric-dependent r²SCAN hybrid single point of the host alone in the perfect supercell, with a search for lower electronic states, in our DFT code (576 atoms): 42 s on one H200."]}